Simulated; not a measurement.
{"formula": "Sr4AuO6", "space_group": "R-3c", "property": "Bader charges", "method": {"name": "r²SCAN, with Bader's analysis of the density", "program": "our DFT code", "known_error": "In our tests on over 100 crystals, our DFT code's and VASP's mean charges of an element differed by 0.01 e in the median, and by about 0.3 e at most, in perchlorates, where our DFT code's match a calculation with all the electrons."}, "notes": ["Sites are numbered by element in the order of the structure's list, and are given only where an element's atoms differ by 0.05 e or more.", "A Bader charge is not an oxidation state: in a salt it's usually smaller, and in an alloy it also counts how the atoms share the space.", "Our own script averages the atoms' charges, and gives any maximum of the density on a bond between two like atoms of a non-metal or metalloid to those atoms.", "Electrons between the atoms, as in an electride, count as an atom's unless the density has a maximum there.", "The values leave out spin–orbit coupling.", "The remaining notes are on the crystal's structure and ground state.", "Without a U, r²SCAN can turn an insulating oxide or halide with moments into a metal.", "r²SCAN can give a metal moments that are too large, or that the real one lacks, and can choose the wrong order."], "caution": "The crystal's structure or ground state is in some doubt; see the notes after the results.", "values": {"mean_charges_e": {"Sr": 1.58, "Au": 1.19, "O": -1.25}, "charges_of_unlike_sites_e": {"Sr1": 1.53, "Sr2": 1.6}, "mean_basin_volumes_Å3": {"Sr": 16.6, "Au": 13.3, "O": 14.7}}, "structure": {"cell": {"a": 9.84, "c": 12}, "sites": [["Sr", "6a", 0, 0, 0.25], ["Sr", "18e", 0.3695, 0, 0.25], ["Au", "6b", 0, 0, 0], ["O", "36f", 0.0315, 0.1913, 0.3967]], "relaxed_in": "r²SCAN", "starting_structure": "a calculated one from the Alexandria database"}, "ground_state": {"method": "r²SCAN", "program": "our DFT code", "energy_above_hull_meV_per_atom": 102, "magnetic_order": "ferromagnetic", "kind_of_order_is_decided_in_this_method": false}, "notes_on_the_results": {"notes": ["The remaining notes are on the crystal's structure and ground state.", "The magnetic order is undecided, since the lowest states are too close to rank with confidence.", "The Au ions lie on a symmetry axis and, by a rough count from the net moment, may have their d level partly filled. Uniform strains that split it led to no clearly lower state, but no run started from a Jahn–Teller distortion that alternates from ion to ion. So r²SCAN could have missed a gap that needs such a distortion, or an order of the orbitals or charges.", "The ground state's Fermi level lies about 0.3 eV above a gap of about 1.2 eV, with 2 electrons between them for every 22 atoms."]}, "run_times": {"this_property": ["Our DFT code, r²SCAN single point with Bader charges (22 atoms, 256 k-points, spin-polarised): 35 s on 16 vCPUs (AMD EPYC)."]}}